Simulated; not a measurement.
{"formula": "V6ZnAl5", "space_group": "Immm", "property": "plasma frequency and Fermi velocity", "method": {"name": "r²SCAN", "program": "The DFT code and BoltzTraP2 26.3.1", "known_error": "In our tests on 28 metals, its plasma frequencies missed the measured ones by 13% in the median and were mostly too high, most of all in the magnets Fe and FeSn, at 1.7 and 2.6 times the measured."}, "notes": ["BoltzTraP2 interpolated the bands from 524 irreducible k-points. The sums over the Fermi surface are at 300 K, without spin–orbit coupling. The plasma frequency is Drude's, unscreened. All electrons are taken to have one mean free path λ, which isn't calculated. Correlations that make electrons heavier are left out.", "These are the figures of the magnetic order that is given, and can change much with that order.", "The remaining notes are on the crystal's structure and ground state.", "r²SCAN can give a metal moments that are too large, or that the real one lacks, and can choose the wrong order.", "r²SCAN's large moments on V made several metals' volumes over 5% too large in our tests."], "structure": {"cell": {"a": 4.102, "b": 8.071, "c": 10.557}, "sites": [["V", "4g", 0, 0.2595, 0], ["V", "8l", 0, 0.2458, 0.332], ["Zn", "2b", 0, 0.5, 0.5], ["Al", "2c", 0.5, 0.5, 0], ["Al", "4i", 0, 0, 0.1581], ["Al", "4j", 0.5, 0, 0.3287]], "relaxed_in": "r²SCAN", "starting_structure": "a calculated one from the Alexandria database"}, "values": {"plasma_frequency_eV": 2.57, "rms_fermi_velocity_1e5_m_per_s": 3.71, "resistivity_times_mean_free_path_1e-16_ohm_m2": 31.5, "lowest_plasma_frequency_eV": 2.17, "highest_plasma_frequency_eV": 3.21, "resistivity_times_mean_free_path_along_best_axis_1e-16_ohm_m2": 22.0, "resistivity_times_mean_free_path_along_worst_axis_1e-16_ohm_m2": 43.9}, "ground_state": {"method": "r²SCAN", "program": "dft", "energy_above_hull_meV_per_atom": 10, "magnetic_order": "antiferromagnetic"}, "notes_on_the_results": {"notes": ["The plasma frequency is 3.21 eV along a, 2.19 along b and 2.17 along c, with a root mean square of 2.57. On their own k-mesh, these sums have 0.27 states per eV and atom at the Fermi level.", "The resistivity times λ is 22.0 × 10⁻¹⁶ Ω m² along a, 36.9 along b and 43.9 along c, with a harmonic mean of 31.5."]}, "run_times": {"this_property": ["r²SCAN single point with band energies, 5 runs (12 atoms, 540 k-points, spin-polarised): from 26 s (bands at 78 k-points) to 65 s (bands at 524 k-points) on 16 vCPUs (AMD EPYC), summing to 3.8 min.", "BoltzTraP2, band interpolation and Boltzmann transport, 3 runs (12 atoms, 12 bands): from 7 s (78 irreducible k-points) to 9 s (192 irreducible k-points) on 4 vCPUs (AMD EPYC), summing to 24 s.", "Together these used 62 vCPU-minutes."]}}